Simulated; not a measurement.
{"formula": "LiMn(SO4)(OH)", "space_group": "P2_1/c", "property": "lattice thermal conductivity", "of": {"temperature_K": 600}, "method": {"name": "the phonons' Boltzmann equation with three-phonon, four-phonon and isotope scattering but none by spins, and wave-like tunnelling between branches, on forces from r²SCAN+U", "program": "The DFT code, phono3py 4.13 and FourPhonon 1.3, with our own scripts for the force constants", "known_error": "In our tests near 300 K, some in PBEsol, crystals that were too anharmonic for this method or had imaginary modes came out at 0.3 to 4 times the measured value."}, "notes": ["The forces are those of the antiferromagnetic state that was calculated, at 0 K. Heat that the spins carry is left out, and so is their scattering of phonons. That scattering would lower the lattice's part, above all where the spins are disordered. In our test at 300 K, MnF₂, MnO and MnTe, and NiO and Fe₂O₃ with a U, came out at 0.7 to 1.4 times their measured conductivities, but Cr₂O₃ at 3.4 times.", "An element's sites are numbered in the order in which the structure lists them.", "Wavevectors q are in the reciprocal axes of the conventional cell.", "The remaining notes are on the crystal's structure and ground state.", "In our tests on oxides of divalent Mn or Ni, the gap in r²SCAN with a U was mostly too narrow, by up to 1.8 eV.", "r²SCAN+U can choose the wrong magnetic order, or give one to a crystal that really has none."], "caution": "Some of these results are doubtful; see the notes after them.", "structure": {"cell": {"a": 9.669, "b": 5.541, "c": 7.576, "beta": 109.87}, "sites": [["Li", "4e", 0.078, 0.0644, 0.3154], ["Mn", "4e", 0.4392, 0.2327, 0.371], ["H", "4e", 0.3249, 0.5039, 0.0927], ["S", "4e", 0.2055, 0.5643, 0.5094], ["O", "4e", 0.0961, 0.0831, 0.8662], ["O", "4e", 0.1522, 0.6866, 0.0057], ["O", "4e", 0.2324, 0.0429, 0.1979], ["O", "4e", 0.3471, 0.5627, 0.4703], ["O", "4e", 0.4218, 0.0691, 0.6241]], "relaxed_in": "r²SCAN+U (U = 1.7 eV on Mn)", "starting_structure": "a measured one from the Crystallography Open Database"}, "values": {"conductivity_W_per_m_K": null}, "ground_state": {"method": "r²SCAN+U", "program": "dft", "energy_above_hull_meV_per_atom": 0, "magnetic_order": "antiferromagnetic"}, "notes_on_the_results": {"notes": ["The conductivity isn't settled, since the calculation gives its phonons a mean width of 8.1% of their frequencies, which is too wide for the method, whose limit is 8%. That width may be the method's error, since the crystal has stiff bonds, with phonons up to 3594 cm⁻¹, and where such bonds swing, as in a molecular ion, this method can overstate four-phonon scattering. Without four-phonon scattering, whose calculated rates are unsure once they are so high, the mean width would be 3.4%. The fitted force constants give no imaginary phonon.", "The solution itself came to 1.76 W/(m K), as a mean over directions. That and the figures below may be far off, and count as no values. In our tests, crystals that were too anharmonic mostly came out at 0.4 to 0.9 times their measured conductivities, but CuI at 4 times. The force constants were fitted to the forces in 70 randomly displaced supercells, with Born charges found by perturbation theory with PBEsol+U, on the crystal as relaxed in that, with a U of 3.9 eV on Mn.", "By direction, the solution came to 1.52 W/(m K) along a, 1.93 along b and 1.70 along c, and its principal values are 1.46, 1.89 and 1.93. The lowest lies 22° from a.", "The heat capacity is 3.26 MJ/(m³ K). In displacements as large as classical thermal motion's, the cubic forces are 23% of the harmonic ones. The strongest bonds set that figure, which says little of a loosely held atom. Over all the modes, most of which carry little heat, the phonons' widths are on average 8.1% of their frequencies, and would be 3.4% without four-phonon scattering. Four-phonon collisions make 20% of the scattering of those that carry the heat.", "Half of the heat is carried by phonons below 54 cm⁻¹, and nine tenths below 146, in a spectrum that reaches 3594 and whose widest gap runs from 1216 to 3575. Half is carried by free paths of over 11 nm, in modes that hold 0.49% of the heat capacity. Half is carried by phonons that are faster than 2.8 km/s, and half by those that live longer than 3.3 ps. These medians follow whichever modes still carry the heat, so more scattering can raise them.", "By frequency, in steps of 50 cm⁻¹ from zero, the shares of the heat are 42, 42, 7, 3, 1, 0 and 1%, with 5% above 350. By branch, counted from the lowest at each wavevector, the first 6 carry 27, 27, 23, 3, 3 and 2%, and the other 102 together 16%.", "These are the 8 modes with the largest shares of the heat on this mesh of 175 wavevectors, each with its number of equivalent wavevectors, its frequency, speed and lifetime, and their joint share: branch 3 at q = (0, 1/7, 0), ×2, 50 cm⁻¹, 5.4 km/s, 5.6 ps, 3.8%; branch 3 at q = (0, 0, 1/5), ×2, 51 cm⁻¹, 5.4 km/s, 5.3 ps, 3.6%; branch 1 at q = (0, 1/7, 1/5), ×4, 37 cm⁻¹, 2.8 km/s, 11 ps, 3.4%; branch 3 at q = (1/5, 1/7, −1/5), ×4, 66 cm⁻¹, 4.6 km/s, 3.0 ps, 2.5%; branch 3 at q = (1/5, 0, −1/5), ×2, 44 cm⁻¹, 4.6 km/s, 4.8 ps, 2.4%; branch 3 at q = (1/5, 1/7, 0), ×4, 61 cm⁻¹, 4.3 km/s, 3.3 ps, 2.3%; branch 2 at q = (0, 1/7, 0), ×2, 30 cm⁻¹, 3.4 km/s, 7.9 ps, 2.2%; branch 2 at q = (1/5, 1/7, −1/5), ×4, 39 cm⁻¹, 3.0 km/s, 6.3 ps, 2.2%. The modes nearest Γ also stand for the longer waves that the mesh misses, so their shares, and those of the lowest frequencies, depend on the mesh. The four-phonon rates are sampled at random, so the lifetime and share of a mode that is scattered mostly that way can be far off.", "It would be 21% higher without four-phonon scattering, the same with one isotope of each element, and the same by relaxation times. Tunnelling between modes gives 42% of it, or 0.74 W/(m K), which is left out of the shares of the heat above. Our own correction for the longest sound waves, which phono3py's mesh samples poorly, gives 11% of the conductivity. In grains of 100 nm, whose walls scatter every phonon, it is 1.62 W/(m K), or 92% as much. That includes 0.74 W/(m K) of tunnelling, which was calculated again with the walls' scattering added to the modes' widths. Of the heat in those grains, tunnelling aside, half is carried below 58 cm⁻¹ and nine tenths below 161, and the lowest three branches carry 73%. With tunnelling, the conductivity within such a grain is 1.43 W/(m K) along a, 1.77 along b and 1.54 along c. Tunnelling isn't calculated again for the mean values without four-phonon scattering and with one isotope of each element, but is held at 0.74 W/(m K).", "By the fitted force constants, the lowest optical mode at Γ is 87 cm⁻¹, with 54% of its kinetic energy on O (23% on O1 and 12% on O2) and 33% on Mn; and the lowest mode of the waves that double the cell, at q = (1/2, 0, 0), is 35 cm⁻¹, moving the atoms mostly along c, with 45% of its kinetic energy on Mn, 38% on O (13% on O5) and 13% on S. Under 40 cm⁻¹ the fit can be off by tens of cm⁻¹, and can hide a weak instability. A mode can be low because its atoms are heavy, so these shares needn't show which atom is held most loosely.", "At 600 K its phonons are strongly damped. Heat then also shifts their frequencies, which is left out, and can change the value by a third or more. The widths and the four-phonon share may be too high, and the conductivity too low, since the crystal has stiff bonds, with phonons up to 3594 cm⁻¹, and where such bonds swing, as in a molecular ion, this method can overstate four-phonon scattering. Hydrogen's zero-point motion is large, and its effect on the force constants is left out. In our test, r²SCAN gave LiH 1.5 times its measured conductivity, and NaH 3 times a pressed pellet's.", "A separate calculation of its harmonic spectrum, by frozen waves, found no imaginary mode at its own wavevectors."]}, "run_times": {"this_property": ["Drawing of randomly displaced supercells: 6 s on 4 vCPUs (AMD EPYC).", "r²SCAN+U single point, 74 runs (spin-polarised): from 17 s (108 atoms, 4 k-points) to 92 s (180 atoms, 6 k-points) on 16 vCPUs (AMD EPYC), summing to 45 min.", "PBEsol+U single point, 2 runs (36 atoms, spin-polarised): 11 s (24 k-points) and 29 s (100 k-points) on 16 vCPUs (AMD EPYC).", "PBEsol+U relaxation (36 atoms, 24 k-points, spin-polarised, 8 steps): 24 s on 16 vCPUs (AMD EPYC).", "PBEsol+U single point with band energies, 2 runs (36 atoms, 100 k-points, spin-polarised): 41 s (bands at 36 k-points) and 59 s (bands at 126 k-points) on 16 vCPUs (AMD EPYC).", "PBEsol+U DFPT permittivity and Born charges with their ground state (36 atoms, 24 k-points, further k-points of its own for the field's response, spin-polarised): 76 s on 16 vCPUs (AMD EPYC).", "phono3py and FourPhonon, phonon Boltzmann transport with three-phonon scattering and randomly sampled four-phonon processes, after a fit of force constants to given forces (36 atoms, 175 three-phonon q-points): 17 min on 16 vCPUs (AMD EPYC).", "Together these used 18 vCPU-hours."]}}